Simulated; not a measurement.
{"formula": "Ba7BrClF12", "space_group": "P-6", "property": "spin–orbit splittings at the band edges", "method": {"name": "r²SCAN with spin–orbit coupling", "program": "dft", "known_error": "In our tests on 11 semiconductors with no atom heavier than tellurium, r²SCAN's split-off energies were typically 5% under the measured ones (in Carrier and Wei, arXiv:cond-mat/0403409), while its gaps are usually too narrow, and its spin splittings have had only one test against measurement (Sakano et al., arXiv:1205.3005)."}, "notes": ["The bands, and so the gap, were made self-consistent with spin–orbit coupling, with no atom moved.", "The remaining notes are on the crystal's structure and ground state.", "The gap of a halide in r²SCAN is typically 25 to 35% too narrow, by our tests."], "values": {"r²SCAN_gap_without_the_coupling_eV": 6.23, "r²SCAN_gap_with_the_coupling_eV": 6.13, "valence_top_at": "Γ", "conduction_bottom_at": "Γ", "valence_split_off_energy_eV": 0.41, "valence_spin_splitting_meV": 0, "valence_spin_splitting_coefficient_α_eV_Å": "under 0.05", "conduction_spin_splitting_meV": 0, "conduction_spin_splitting_coefficient_α_eV_Å": "under 0.05"}, "structure": {"cell": {"a": 10.663, "c": 4.204}, "sites": [["Ba", "1a", 0, 0, 0], ["Ba", "3j", 0.4103, 0.1071, 0], ["Ba", "3k", 0.1078, 0.7128, 0.5], ["Br", "1c", "1/3", "2/3", 0], ["Cl", "1f", "2/3", "1/3", 0.5], ["F", "3j", 0.1213, 0.2759, 0], ["F", "3j", 0.4297, 0.3646, 0], ["F", "3k", 0.048, 0.4366, 0.5], ["F", "3k", 0.2138, 0.1144, 0.5]], "relaxed_in": "r²SCAN", "starting_structure": "a calculated one from the Materials Project"}, "ground_state": {"method": "r²SCAN", "program": "dft", "energy_above_hull_meV_per_atom": 3, "magnetic_order": "none"}, "notes_on_the_results": {"notes": ["Without the coupling, the valence edge at K has three levels within 240 meV. With it, the second pair of levels there lies 209 meV lower than the first, and the third 550 meV lower. That fits one threefold level which the crystal field has split, with a split-off energy of 414 meV, though the levels' orbitals weren't examined.", "Without the coupling, the conduction edge isn't a threefold level that lies clear of the other bands, so it gets no split-off energy.", "Spins at the valence edge: the band's two branches lie within 1 meV of each other. Near Γ they have no splitting that is linear in k, or one with a coefficient under 0.05 eV Å.", "Spins at the conduction edge: the band's two branches lie within 1 meV of each other. Near Γ they have no splitting that is linear in k, or one with a coefficient under 0.05 eV Å."]}, "run_times": {"this_property": ["r²SCAN+SOC single point with band energies (21 atoms, 54 k-points, with a search for the band edges over many further k-points): 1.9 min on 16 vCPUs (Intel Xeon)."]}}